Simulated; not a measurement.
{"material": "amorphous SiO₂/largely crystalline HfO₂ with an oxide layer of 75% Ti and 25% Te", "family": "dipole layers between amorphous silica and largely crystalline hafnia", "design": {"dopant": "Ti", "codopant": "Te", "share": 25}, "added_cations_1e14_per_cm2": {"Te": 1.81, "Ti": 5.44}, "method": "Learned potentials made this structure. NEP89 quenched the two films, and PET-MAD relaxed them, and then, with every mass set to 25 u, melted the middle of the stack at 5000 K, held it at 3200 K for 4.5 ps, cooled it to 1400 K in 9 ps and then to 100 K, and relaxed it. r²SCAN at 500 eV (PAW, Γ point, dipole correction) then relaxed it for up to 12 steps, towards 0.12 eV/Å. Atoms tagged 0 stayed where the potentials put them, and those tagged 2 moved as one body. The undoped stacks' and crystalline oxides' values were calculated beforehand in the DFT code, with the same PAW files. A threshold shift is the vacuum step of a blank, which is the same stack with a layer of HfO₂, less this stack's.", "check_against_measurements": "This method missed its check: for six elements, differences between mean shifts were 0.32 V off, where 0.25 was allowed and predicting no change gives 0.44. That supports a large change's direction, and not its size. The other quantities are unchecked. No measured shift was compared for Te. Measured with Ti alone, in other stacks: about +0.25 V for 1 nm of its oxide (Maeng et al., Applied Physics Letters 96, 082905, 2010).", "limits": "There is no silicon channel, gate metal or fixed charge, and the layer was put at the interface by hand. The potentials have no explicit long-range electrostatics. PET-MAD's energies favour large dipoles more than r²SCAN's do, so it probably exaggerates differences between layers. The slab's free faces can set its gap. The melt's height is fixed by an assumed volume for each oxide, which the added thickness mostly repeats.", "note": "This is one small glass. Its step scatters from glass to glass by 0.6 to 1.2 V, depending on the layer, so only the mean of many is a prediction. A state's shares are as the DFT code divides it among the atoms, and another division would give other shares.", "zero_of_the_shifts": "The blank only adds HfO₂ to HfO₂, which should shift nothing, yet its vacuum step lies 0.26 ± 0.05 V from that of the stack with no layer, for an unknown cause. So the zero of these shifts is unsure by about that much, and those from the blank were mostly more negative than the measured ones.", "threshold_shift_of_all_cells_V": {"mean": -0.373, "standard_error": 0.063, "cells": 126, "mean_from_the_stack_with_no_layer": -0.104}, "r2SCAN": {"vacuum_step_hafnia_less_silica_eV": -1.214, "slab_gap_eV": 2.851, "highest_filled_state_shares": {"Si": 0.0, "O": 0.95, "Hf": 0.04, "Ti": 0.01, "Te": 0.0}, "lowest_empty_state_shares": {"Si": 0.02, "O": 0.21, "Hf": 0.01, "Ti": 0.75, "Te": 0.0}, "threshold_shift_V": -0.703, "largest_force_left_eV_per_angstrom": 0.113, "dopants": {"Te": {"effective_coordination_number": 3.23, "oxygen_bond_angstrom": 1.908, "share_of_its_oxygens_on_Si": 0.0, "share_of_its_oxygens_on_Hf": 0.86}, "Ti": {"effective_coordination_number": 4.47, "oxygen_bond_angstrom": 1.872, "share_of_its_oxygens_on_Si": 0.2, "share_of_its_oxygens_on_Hf": 0.68}}, "Si_O_Si_bridges": 45, "oxygens_on_one_Si": 6, "O_O_bonds": 0}, "structure_from_the_learned_potentials": {"cell_angstrom": [10.5, 10.5, 29.0], "elements": "Si Si O O Si O Si O O O O O Si O O O Si O O O O Si O O Si O O O O O Si O O O O O O Si O O Si O O O Si O O O O O O Si O Si O O O Si O Si Si O Si Si Si Si Si O Si O Si O O O O Hf O Hf O O Hf O O Hf Hf Hf O Hf Hf O Hf O O O O O O O O Hf Hf O O O Hf Hf O Hf O O O O O Hf O O Hf Hf O O O Hf O O O O O Hf O O O Hf Hf O O O O Hf Hf Hf O O O O Ti O Ti O O O Ti O Te Te Ti O Ti O O O O O O O O O Ti O", "tags": "111011001010100101001111001110011000111011100111001000000111101000000110222122221111121121111222212122212212221121122211112111211122212211212121111111111111111111111111", "positions_angstrom": [[9.376, 6.971, 11.294], [0.818, 4.446, 11.439], [9.534, 7.72, 9.867], [8.092, 8.083, 7.656], [0.156, 2.55, 8.953], [10.469, 5.818, 11.363], [3.524, 4.917, 7.682], [3.116, 3.634, 6.737], [3.125, 8.88, 10.548], [4.098, 6.416, 5.19], [4.539, 3.558, 11.343], [0.769, 2.7, 5.761], [0.429, 8.747, 13.046], [2.774, 8.664, 6.16], [2.64, 6.227, 7.323], [7.832, 1.686, 9.386], [5.498, 5.743, 5.822], [0.249, 3.577, 10.177], [1.29, 6.825, 5.234], [4.812, 10.078, 5.754], [5.516, 9.836, 10.081], [3.918, 5.056, 10.74], [2.382, 4.673, 11.459], [3.603, 0.974, 10.628], [6.309, 0.128, 5.948], [5.06, 5.32, 7.328], [4.099, 8.72, 13.085], [3.882, 6.556, 11.534], [3.356, 4.68, 9.242], [6.863, 2.955, 7.391], [2.055, 2.389, 6.717], [5.197, 2.175, 9.093], [1.709, 7.938, 12.517], [10.346, 6.828, 7.575], [1.585, 2.335, 8.275], [8.13, 5.674, 8.669], [0.308, 10.346, 12.613], [7.392, 2.702, 11.851], [6.152, 1.536, 11.383], [6.619, 6.899, 5.766], [8.866, 0.933, 10.369], [8.074, 10.058, 10.686], [7.847, 6.398, 11.253], [3.594, 10.123, 8.189], [2.75, 7.057, 5.929], [7.472, 3.918, 10.819], [5.588, 5.521, 10.119], [7.025, 2.957, 13.377], [6.418, 1.572, 5.189], [9.166, 7.465, 5.334], [8.743, 1.812, 11.746], [3.431, 10.082, 6.582], [10.021, 4.987, 5.824], [7.791, 7.989, 6.049], [2.642, 0.963, 6.219], [6.151, 4.342, 5.215], [6.517, 0.387, 7.533], [3.235, 7.986, 11.924], [9.599, 7.964, 12.55], [3.902, 10.062, 9.79], [4.713, 2.155, 10.625], [9.66, 3.036, 7.744], [7.174, 5.385, 10.107], [9.029, 7.041, 8.495], [10.364, 6.546, 5.964], [6.956, 3.012, 5.758], [6.589, 1.735, 8.418], [8.534, 3.008, 5.362], [9.867, 3.431, 6.169], [10.262, 1.078, 9.61], [6.554, 10.258, 11.24], [7.341, 9.453, 5.496], [5.944, 7.33, 23.805], [8.336, 9.078, 21.798], [3.137, 0.329, 23.753], [3.41, 5.526, 16.211], [5.615, 2.079, 21.994], [9.753, 0.326, 22.283], [5.944, 0.33, 23.805], [3.087, 9.08, 21.796], [0.791, 7.188, 17.659], [1.638, 9.06, 17.798], [0.36, 3.776, 12.866], [2.87, 1.91, 19.685], [8.271, 4.96, 16.605], [7.088, 9.078, 23.383], [6.439, 9.814, 12.715], [5.632, 3.293, 18.237], [4.502, 7.329, 22.278], [8.946, 0.902, 14.836], [2.718, 9.261, 19.698], [4.661, 5.856, 14.71], [9.559, 6.81, 16.113], [5.615, 5.578, 21.993], [3.086, 2.08, 21.796], [0.695, 0.326, 23.809], [3.086, 5.582, 21.796], [7.138, 4.767, 18.465], [8.385, 3.83, 23.757], [8.396, 5.695, 19.755], [1.84, 5.576, 23.383], [5.944, 3.83, 23.807], [0.365, 9.078, 21.995], [4.714, 8.476, 15.813], [7.089, 5.578, 23.384], [1.84, 2.077, 23.383], [7.096, 3.124, 16.504], [7.089, 2.078, 23.384], [0.694, 3.827, 23.811], [3.135, 3.829, 23.752], [9.559, 7.344, 20.194], [4.337, 7.277, 20.143], [8.336, 2.08, 21.799], [5.594, 7.647, 18.452], [1.836, 5.27, 17.834], [3.136, 7.33, 23.754], [9.752, 7.327, 22.284], [4.503, 3.83, 22.279], [4.115, 0.305, 20.254], [1.705, 2.527, 17.838], [9.779, 5.422, 18.214], [3.04, 5.621, 19.608], [0.364, 5.577, 21.997], [4.164, 1.784, 18.071], [7.152, 6.851, 17.043], [7.504, 5.287, 14.774], [0.364, 2.077, 21.998], [2.979, 2.19, 16.42], [4.399, 3.86, 19.88], [1.631, 0.404, 19.766], [0.696, 7.327, 23.808], [1.841, 9.076, 23.382], [9.752, 3.827, 22.284], [1.783, 7.239, 19.514], [8.385, 7.329, 23.758], [8.385, 0.328, 23.756], [7.045, 7.292, 19.83], [8.393, 8.951, 19.646], [4.504, 0.33, 22.28], [7.221, 1.842, 15.018], [5.614, 9.08, 21.993], [9.15, 0.302, 20.094], [8.336, 5.581, 21.798], [7.063, 9.179, 18.1], [0.64, 3.554, 14.634], [0.381, 9.087, 14.676], [8.622, 2.064, 19.688], [4.403, 6.009, 17.936], [5.89, 0.437, 15.033], [9.674, 2.499, 18.259], [0.09, 0.393, 14.358], [1.681, 3.853, 19.985], [8.31, 8.272, 16.454], [6.222, 6.072, 13.69], [5.417, 9.246, 14.28], [6.942, 2.057, 19.142], [3.109, 9.078, 16.587], [9.407, 3.866, 20.218], [9.803, 3.971, 15.712], [4.408, 3.696, 16.558], [3.046, 0.233, 15.903], [6.698, 7.814, 14.274], [2.257, 7.253, 16.181], [9.541, 8.523, 17.947], [4.118, 9.056, 18.203], [2.236, 4.083, 15.324], [0.451, 3.82, 18.62], [1.166, 1.786, 14.921]]}, "structure_after_r2SCAN": {"cell_angstrom": [10.5, 10.5, 29.0], "elements": "Si Si O O Si O Si O O O O O Si O O O Si O O O O Si O O Si O O O O O Si O O O O O O Si O O Si O O O Si O O O O O O Si O Si O O O Si O Si Si O Si Si Si Si Si O Si O Si O O O O Hf O Hf O O Hf O O Hf Hf Hf O Hf Hf O Hf O O O O O O O O Hf Hf O O O Hf Hf O Hf O O O O O Hf O O Hf Hf O O O Hf O O O O O Hf O O O Hf Hf O O O O Hf Hf Hf O O O O Ti O Ti O O O Ti O Te Te Ti O Ti O O O O O O O O O Ti O", "tags": "111011001010100101001111001110011000111011100111001000000111101000000110222122221111121121111222212122212212221121122211112111211122212211212121111111111111111111111111", "positions_angstrom": [[9.343, 6.854, 11.301], [0.799, 4.334, 11.442], [9.544, 7.641, 9.897], [8.092, 8.083, 7.656], [0.145, 2.499, 8.936], [10.405, 5.678, 11.409], [3.524, 4.917, 7.682], [3.116, 3.634, 6.737], [3.09, 8.79, 10.494], [4.098, 6.416, 5.19], [4.512, 3.47, 11.347], [0.769, 2.7, 5.761], [0.409, 8.571, 13.027], [2.774, 8.664, 6.16], [2.64, 6.227, 7.323], [7.831, 1.664, 9.38], [5.498, 5.743, 5.822], [0.219, 3.49, 10.181], [1.29, 6.825, 5.234], [4.812, 10.078, 5.754], [5.495, 9.73, 10.068], [3.9, 4.968, 10.728], [2.355, 4.605, 11.446], [3.608, 0.887, 10.631], [6.309, 0.128, 5.948], [5.06, 5.32, 7.328], [4.038, 8.64, 13.029], [3.89, 6.469, 11.502], [3.335, 4.639, 9.228], [6.863, 2.955, 7.391], [2.055, 2.389, 6.717], [5.196, 2.148, 9.101], [1.675, 7.786, 12.435], [10.346, 6.828, 7.575], [1.585, 2.335, 8.275], [8.13, 5.674, 8.669], [0.273, 10.176, 12.637], [7.402, 2.594, 11.817], [6.151, 1.43, 11.355], [6.619, 6.899, 5.766], [8.86, 0.855, 10.323], [8.064, 9.978, 10.613], [7.807, 6.32, 11.238], [3.594, 10.123, 8.189], [2.75, 7.057, 5.929], [7.476, 3.839, 10.817], [5.581, 5.404, 10.097], [7.02, 2.795, 13.35], [6.418, 1.572, 5.189], [9.166, 7.465, 5.334], [8.751, 1.702, 11.718], [3.431, 10.082, 6.582], [10.021, 4.987, 5.824], [7.791, 7.989, 6.049], [2.642, 0.963, 6.219], [6.151, 4.342, 5.215], [6.517, 0.387, 7.533], [3.204, 7.886, 11.863], [9.554, 7.819, 12.574], [3.892, 9.985, 9.781], [4.71, 2.07, 10.628], [9.66, 3.036, 7.744], [7.168, 5.309, 10.084], [9.029, 7.041, 8.495], [10.364, 6.546, 5.964], [6.956, 3.012, 5.758], [6.589, 1.735, 8.418], [8.534, 3.008, 5.362], [9.867, 3.431, 6.169], [10.248, 1.008, 9.547], [6.553, 10.147, 11.21], [7.341, 9.453, 5.496], [5.943, 7.002, 23.754], [8.335, 8.751, 21.747], [3.135, 0.001, 23.702], [3.41, 5.223, 16.167], [5.614, 1.752, 21.943], [9.752, -0.002, 22.232], [5.942, 0.002, 23.754], [3.085, 8.753, 21.745], [0.79, 6.88, 17.617], [1.625, 8.746, 17.75], [0.378, 3.581, 12.836], [2.888, 1.58, 19.634], [8.249, 4.68, 16.563], [7.086, 8.751, 23.332], [6.471, 9.691, 12.686], [5.632, 2.978, 18.168], [4.501, 7.002, 22.228], [8.894, 0.62, 14.839], [2.722, 8.937, 19.652], [4.638, 5.611, 14.657], [9.548, 6.533, 16.058], [5.614, 5.251, 21.942], [3.085, 1.753, 21.745], [0.693, -0.002, 23.758], [3.085, 5.255, 21.745], [7.127, 4.473, 18.419], [8.383, 3.503, 23.706], [8.399, 5.373, 19.712], [1.838, 5.249, 23.332], [5.942, 3.503, 23.756], [0.363, 8.75, 21.944], [4.724, 8.244, 15.735], [7.088, 5.251, 23.333], [1.838, 1.75, 23.332], [7.075, 2.846, 16.447], [7.087, 1.751, 23.333], [0.693, 3.5, 23.76], [3.133, 3.502, 23.701], [9.564, 7.019, 20.13], [4.342, 6.956, 20.096], [8.334, 1.753, 21.748], [5.599, 7.334, 18.416], [1.835, 4.956, 17.785], [3.134, 7.002, 23.704], [9.75, 6.999, 22.233], [4.502, 3.503, 22.228], [4.123, -0.028, 20.182], [1.72, 2.217, 17.797], [9.768, 5.118, 18.153], [3.055, 5.298, 19.557], [0.362, 5.25, 21.946], [4.173, 1.468, 18.001], [7.148, 6.57, 16.994], [7.451, 5.068, 14.76], [0.362, 1.75, 21.948], [2.974, 1.89, 16.368], [4.408, 3.543, 19.822], [1.639, 0.086, 19.706], [0.694, 7.0, 23.757], [1.839, 8.748, 23.332], [9.75, 3.499, 22.233], [1.794, 6.912, 19.457], [8.384, 7.002, 23.707], [8.384, 0.0, 23.705], [7.052, 6.978, 19.785], [8.392, 8.632, 19.596], [4.502, 0.003, 22.23], [7.186, 1.602, 14.939], [5.613, 8.752, 21.942], [9.159, -0.018, 20.035], [8.334, 5.254, 21.748], [7.056, 8.874, 18.065], [0.631, 3.306, 14.599], [0.406, 8.852, 14.665], [8.632, 1.74, 19.631], [4.41, 5.7, 17.887], [5.83, 0.239, 14.986], [9.677, 2.186, 18.198], [0.06, 0.156, 14.397], [1.682, 3.537, 19.942], [8.309, 7.981, 16.41], [6.187, 5.802, 13.636], [5.395, 9.042, 14.215], [6.957, 1.754, 19.078], [3.095, 8.767, 16.532], [9.42, 3.546, 20.16], [9.773, 3.694, 15.662], [4.4, 3.4, 16.493], [2.992, -0.074, 15.859], [6.63, 7.56, 14.129], [2.254, 6.943, 16.14], [9.532, 8.23, 17.89], [4.105, 8.714, 18.145], [2.218, 3.81, 15.287], [0.46, 3.512, 18.573], [1.145, 1.541, 14.907]]}, "run_times": ["melt and quench of 2 cells with the learned potential PET-MAD, 64 runs (168 atoms): 2,744 to 5,994 s each on 4 vCPUs (AMD EPYC, Intel Xeon).", "r²SCAN relaxation, 128 runs (168 atoms): 97 to 1,153 s each on 16 vCPUs (AMD EPYC, Intel Xeon).", "HSE06 single point, 4 runs (168 atoms): 422 to 689 s each on 16 vCPUs (AMD EPYC, Intel Xeon)."]}